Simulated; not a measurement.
{"formula": "TlSrSmBr6", "space_group": "P-31c", "property": "effective masses", "method": {"name": "r²SCAN+rVV10 without spin–orbit coupling or phonons, as the bare bands' conductivity masses, averaged over each edge's carriers at 300 K", "program": "Our DFT code and BoltzTraP2 26.3.1", "known_error": "Without spin–orbit coupling, masses in compounds of Tl, Pb, Bi, Po or At can be far off, and in our tests on two lead chalcogenides were about four times the measured ones or more."}, "notes": ["A carrier's mass is the harmonic mean over directions.", "The distance to the next band is the least at one k-point, among the states within 0.1 eV of the edge.", "Spin–orbit coupling on its heavy atoms can change the masses markedly.", "Real 4f levels, which are left out, can lie within the gap, and then take the place of a band edge.", "The remaining notes are on the crystal's structure and ground state.", "Sm is calculated as trivalent, with its 4f electrons held in the core, so their moment and levels are left out. Its PAW file is pslibrary's, regenerated with an added f projector that was set by agreement with VASP.", "Sm's empty 4f level may really lie below the conduction band, and narrow the gap.", "The gap in r²SCAN+rVV10 is usually too narrow, unless a real 4f level lies inside it.", "With spin–orbit coupling a gap in r²SCAN+rVV10 is usually too narrow, so it needn't be nearer the real one than the gap without.", "The ground state's values with spin–orbit coupling are our DFT code's without it, plus the changes that VASP finds in r²SCAN, since our DFT code can't add it with our PAW files that hold 4f electrons in the core."], "caution": "The crystal's structure or ground state is in some doubt; see the notes after the results.", "structure": {"cell": {"a": 7.667, "c": 13.381}, "sites": [["Tl", "2b", 0, 0, 0], ["Sr", "2c", "1/3", "2/3", 0.25], ["Sm", "2d", "2/3", "1/3", 0.25], ["Br", "12i", 0.0178, 0.375, 0.6269]], "relaxed_in": "r²SCAN+rVV10", "starting_structure": "a calculated one from the Alexandria database"}, "values": {"electron_mass_mₑ": 1.5, "electron_masses_by_direction_mₑ": {"in the ab plane": 1.7, "along c": 1.2}, "electron_density_of_states_mass_mₑ": 2.9, "effective_density_of_conduction_states_at_300_K_per_cm3": 1.2e+20, "conduction_bottom_at": "M", "distance_to_the_next_conduction_band_eV": 0.01, "hole_mass_mₑ": 0.81, "hole_masses_by_direction_mₑ": {"in the ab plane": 0.78, "along c": 0.89}, "hole_density_of_states_mass_mₑ": 0.77, "effective_density_of_valence_states_at_300_K_per_cm3": 1.7e+19, "valence_top_at": "Γ", "distance_to_the_next_valence_band_eV": 0.37}, "ground_state": {"method": "r²SCAN+rVV10", "program": "our DFT code", "energy_above_hull_meV_per_atom": 65, "magnetic_order_without_4f_moments": "none"}, "notes_on_the_results": {"notes": ["The remaining notes are on the crystal's structure and ground state.", "The ground state's band edges weren't searched for again with spin–orbit coupling, so its gap with that may be too wide."]}, "run_times": {"this_property": ["Our DFT code, r²SCAN+rVV10 single point with band energies, 6 runs (18 atoms, 18 k-points): from 8 s (bands at 12 k-points) to 55 s (bands at 320 k-points) on 16 vCPUs (Intel Xeon), summing to 3.2 min.", "BoltzTraP2, band interpolation and Boltzmann transport (18 atoms, 8 bands, 382 irreducible k-points): 7 s on 4 vCPUs (AMD EPYC).", "Together these used 51 vCPU-minutes."]}}